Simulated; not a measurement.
{"formula": "LiTlAg2Br6", "space_group": "R3", "property": "Bader charges", "method": {"name": "r²SCAN+rVV10, with Bader's analysis of the density", "program": "our DFT code", "known_error": "In our tests on over 100 crystals, our DFT code's and VASP's mean charges of an element differed by 0.01 e in the median, and by about 0.3 e at most, in perchlorates, where our DFT code's match a calculation with all the electrons."}, "notes": ["A Bader charge is not an oxidation state: in a salt it's usually smaller, and in an alloy it also counts how the atoms share the space.", "Our own script averages the atoms' charges, and gives any maximum of the density on a bond between two like atoms of a non-metal or metalloid to those atoms.", "The values leave out spin–orbit coupling.", "The remaining notes are on the crystal's structure and ground state.", "r²SCAN+rVV10 puts Cu's and Ag's filled d levels too high, so such a compound's gap is typically 1 to 2 eV too narrow, and can close."], "values": {"mean_charges_e": {"Li": 0.91, "Tl": 1.14, "Ag": 0.54, "Br": -0.52}, "mean_basin_volumes_Å3": {"Li": 4.0, "Tl": 19.8, "Ag": 20.5, "Br": 33.8}}, "structure": {"cell": {"a": 7.029, "c": 18.792}, "sites": [["Li", "3a", 0, 0, 0], ["Tl", "3a", 0, 0, 0.4898], ["Ag", "3a", 0, 0, 0.2893], ["Ag", "3a", 0, 0, 0.7947], ["Br", "9b", 0.0259, 0.6803, 0.0644], ["Br", "9b", 0.0327, 0.3464, 0.5678]], "relaxed_in": "r²SCAN+rVV10", "starting_structure": "a calculated one from the Alexandria database"}, "ground_state": {"method": "r²SCAN+rVV10", "program": "our DFT code", "energy_above_hull_meV_per_atom": 24, "magnetic_order": "none"}, "run_times": {"this_property": ["Our DFT code, r²SCAN+rVV10 single point with Bader charges (10 atoms, 162 k-points): 75 s on 4 vCPUs (Intel Xeon)."]}}